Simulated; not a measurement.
{"formula": "CuMg2GaSe4", "space_group": "I-42m", "property": "point defect", "of": {"defect": "Cu vacancy"}, "method": {"name": "r²SCAN supercell at one k-point, searched from several starting structures in PBEsol, corrected for its size, and set against HSE06's band edges", "program": "VASP 6.6.1, with our DFT code for the band edges and the permittivity, and pydefect 0.10.1 for the correction"}, "notes": ["Charges from +1 to −1 were calculated, in a supercell of 48 atoms whose images lie 10.8 Å apart. There, at one mean-value k-point, away from Γ, VASP relaxed six defect structures with PBEsol, and then, with r²SCAN, the best at each charge that the defect held. A relaxation stops, often at its first step in the second functional, once it is predicted to gain under 4 meV more in the first or 8 meV in the second, and that gain is counted. One that runs out of steps may have up to 50 meV left. The size correction (after Kumagai and Oba) uses a static permittivity of 8.4 to 8.6 by axis.", "The remaining notes are on the crystal's structure and ground state.", "r²SCAN puts Cu's and Ag's filled d levels too high, so such a compound's gap is typically 0.6 to 1.1 eV too narrow, and can close."], "caution": "Some of these results are doubtful; see the notes after them.", "structure": {"cell": {"a": 5.779, "c": 11.509}, "sites": [["Cu", "2a", 0, 0, 0], ["Mg", "4d", 0, 0.5, 0.25], ["Ga", "2b", 0, 0, 0.5], ["Se", "8i", 0.2481, 0.2481, 0.3837]], "relaxed_in": "r²SCAN", "starting_structure": "a calculated one, made by putting other elements into a structure from the Materials Project or the Crystallography Open Database and relaxing it with the learned potential PET-OMat"}, "values": {"host_band_gap_eV": 2.21, "stable_charges": [0, -1], "transition_levels": [{"charges": "0/-1", "above_valence_band_eV": 0.14, "below_conduction_band_eV": 2.07, "kind": "shallow acceptor"}], "formation_energy_with_fermi_level_at_valence_band_top_eV": {"0": 1.0, "-1": 1.15}, "formation_energy_with_fermi_level_in_mid_gap_eV": 0.04, "growth_for_these_energies": {"favours_the_defect": "most", "chemical_potentials_from_elements_at_0_K_eV": {"Cu": -0.47}, "in_equilibrium_with": ["the phases into which the crystal would decompose, in its place", "solid MgSe from the Materials Project", "solid CuGaSe₂ from the Materials Project", "solid MgSe₂ from the Materials Project", "solid MgGa₂Se₄ (structure by analogy)"]}, "opposite_growth": {"chemical_potentials_from_elements_at_0_K_eV": {"Cu": 0.0}, "in_equilibrium_with": ["the phases into which the crystal would decompose, in its place", "elemental Cu"], "adds_to_formation_energy_eV": 0.47}}, "ground_state": {"method": "r²SCAN", "program": "our DFT code", "energy_above_hull_meV_per_atom": 30, "magnetic_order": "none"}, "notes_on_the_results": {"notes": ["Aligned by the mean electrostatic potential, HSE06's valence-band top lies 0.66 eV below r²SCAN's, and its conduction-band bottom 0.13 eV above r²SCAN's, whose gap is 1.43 eV with the supercell's settings. Unless it is said below, a deep level stays put while those edges move, so its depth changes by that edge's shift.", "The level (0/−1) is shallow: no deeper state of its hole was found by a search that began in PBEsol, and a hydrogen-like model with a calculated band mass of 0.77 free-electron masses binds it by roughly 0.14 eV.", "At a charge of −1, its 4 nearest Se (at first 2.46 Å away) move about 0.05 Å inwards.", "These energies put the crystal 30 meV per atom above its competing phases of other formulas, so it is taken as level with them, which narrows the chemical potentials' range or fixes them.", "With the Fermi level less than 1.07 eV below the conduction-band bottom its energy is below zero, so it would form until it had pushed the Fermi level back."], "on_the_method": {"known_error": "This sort of defect wasn't checked systematically, but donors' levels deeper than 0.1 eV were 0.4 eV from measured ones on average, and anion vacancies' 0.6 eV; formation energies were 0.5 eV off for Schottky and Frenkel pairs, nearly all in halides, and a like calculation of neutral oxygen vacancies was 0.8 eV off."}}, "run_times": {"this_property": ["Our DFT code, r²SCAN single point (8 atoms, 75 k-points): 12 s on 4 vCPUs (Intel Xeon Platinum 8488C).", "Our DFT code, HSE06 single point with band energies (8 atoms, 75 k-points, bands at 2 k-points): 62 s on 16 vCPUs (AMD EPYC).", "Our DFT code, r²SCAN single point with band energies (8 atoms, 5×5×5 k-mesh, bands at 4 k-points): 7 s on 4 vCPUs (Intel Xeon 6975P-C).", "Our DFT code, r²SCAN DFPT Γ-point phonons, permittivity and Born charges with their ground state (8 atoms, 147 k-points, further k-points of its own for the field's response): 2.2 min on 4 vCPUs (Intel Xeon 6975P-C).", "pydefect, finite-size charge corrections, 5 runs: 2 to 3 s each on 4 vCPUs (AMD EPYC), summing to 12 s.", "Its runs, timed or not, include those on the perfect crystal, and any on an element, but not those behind its hull of competing phases."]}}